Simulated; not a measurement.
{"formula": "C8H19AlCl2N2", "space_group": "P2_1", "property": "spin–orbit splittings at the band edges", "method": {"name": "r²SCAN with spin–orbit coupling", "program": "dft", "known_error": "In our tests on 11 semiconductors with no atom heavier than tellurium, r²SCAN's split-off energies were typically 5% under the measured ones (in Carrier and Wei, arXiv:cond-mat/0403409), while its gaps are usually too narrow, and its spin splittings have had only one test against measurement (Sakano et al., arXiv:1205.3005)."}, "notes": ["The bands, and so the gap, were made self-consistent with spin–orbit coupling, with no atom moved.", "Coordinates of k are in the reciprocal axes of the conventional cell.", "The remaining notes are on the crystal's structure and ground state.", "In a crystal of molecules, the gap in r²SCAN+rVV10 was typically 35 to 45% narrower than by G₀W₀ in our tests."], "values": {"r²SCAN_gap_without_the_coupling_eV": 4.53, "r²SCAN_gap_with_the_coupling_eV": 4.53, "valence_top_at": "zone-boundary point k = (0.5, 0, −0.5)", "conduction_bottom_at": "Γ", "valence_spin_splitting_meV": 0, "valence_spin_splitting_coefficient_α_eV_Å": "under 0.05", "conduction_spin_splitting_meV": 0, "conduction_spin_splitting_coefficient_α_eV_Å": "under 0.05"}, "structure": {"cell": {"a": 7.052, "b": 9.007, "c": 9.906, "beta": 108.39}, "sites": [["N", "2a", 0.0734, 0, 0.275], ["N", "2a", 0.2115, 0.3309, 0.9061], ["H", "2a", 0.0824, 0.2409, 0.4613], ["H", "2a", 0.0966, 0.9803, 0.5593], ["H", "2a", 0.15, 0.6626, 0.736], ["H", "2a", 0.1808, 0.4967, 0.6509], ["H", "2a", 0.192, 0.2819, 0.328], ["H", "2a", 0.2134, 0.2547, 0.7044], ["H", "2a", 0.2381, 0.5549, 0.9653], ["H", "2a", 0.2417, 0.1145, 0.8345], ["H", "2a", 0.2481, 0.1802, 0.0747], ["H", "2a", 0.2594, 0.3705, 0.1238], ["H", "2a", 0.2565, 0.8469, 0.5193], ["H", "2a", 0.3447, 0.2589, 0.5068], ["H", "2a", 0.359, 1.0029, 0.6266], ["H", "2a", 0.4236, 0.4923, 0.8914], ["H", "2a", 0.4455, 0.2361, 0.8434], ["H", "2a", 0.4654, 0.2877, 0.084], ["H", "2a", 0.4407, 0.0992, 0.2845], ["H", "2a", 0.4466, 0.9124, 0.3425], ["H", "2a", 0.4427, 0.5532, 0.5344], ["Al", "2a", 0.0825, 0.8439, 0.1642], ["C", "2a", 0.1305, 0.5418, 0.7374], ["C", "2a", 0.2111, 0.2185, 0.4254], ["C", "2a", 0.2361, 0.9654, 0.5346], ["C", "2a", 0.2329, 0.0526, 0.4003], ["C", "2a", 0.2648, 0.4875, 0.8814], ["C", "2a", 0.2831, 0.2272, 0.8161], ["C", "2a", 0.3026, 0.2896, 0.0574], ["C", "2a", 0.431, 0.0282, 0.3713], ["Cl", "2a", 0.1802, 0.8734, 0.9808], ["Cl", "2a", 0.2077, 0.6371, 0.2604]], "relaxed_in": "r²SCAN+rVV10", "starting_structure": "a measured one from the Crystallography Open Database"}, "ground_state": {"method": "r²SCAN+rVV10", "program": "dft", "energy_above_hull_meV_per_atom": 115, "magnetic_order": "none"}, "notes_on_the_results": {"notes": ["Without the coupling, neither edge is a threefold level that lies clear of the other bands, so no split-off energy is given.", "Spins at the valence edge: the band's two branches lie within 1 meV of each other. Near the zone-boundary point k = (0.5, 0, −0.5) they have no splitting that is linear in k, or one with a coefficient under 0.05 eV Å.", "Spins at the conduction edge: the band's two branches lie within 1 meV of each other. Near Γ they have no splitting that is linear in k, or one with a coefficient under 0.05 eV Å."]}, "run_times": {"this_property": ["r²SCAN single point, 2 runs (64 atoms): 10 s (20 k-points) and 24 s (72 k-points) on 16 vCPUs (AMD EPYC).", "r²SCAN single point with band energies, 3 runs (64 atoms, 20 k-points): from 11 s (bands at 10 k-points) to 32 s (bands at 68 k-points) on 16 vCPUs (AMD EPYC), summing to 58 s.", "r²SCAN+SOC single point with band energies (64 atoms, 20 k-points, with a search for the band edges over many further k-points): 2.0 min on 16 vCPUs (AMD EPYC).", "Together these used 57 vCPU-minutes."]}}